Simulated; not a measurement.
{"formula": "Sr5W3O14", "space_group": "Cc", "property": "orbital make-up of the electronic states", "method": {"name": "r²SCAN, with Löwdin's projections of the states", "program": "our DFT code", "known_error": "In our tests on 61 crystals, our DFT code and VASP agreed within 0.05 eV on a centre and 1 point on a share nine times in ten, but another choice of orbitals often changes a share by 10 to 60% of itself, and typically moves a centre by 0.1 eV, or by 0.3 for an early metal's d and 0.7 for a metal's p."}, "notes": ["Our DFT code projects the states on free atoms' orbitals, made orthogonal by Löwdin's method, and our own script averages over energy, so counts and shares are approximate.", "A shell's centre is the mean energy of the middle 80% of its filled states, over all its element's atoms, and its marks are the means around their 10% and 90% points. Its count includes its share of the bonds, so a formally empty shell has one too.", "What a shell has below the lowest energy that is counted, as in the 2s bands of N, O and F, is left out, so its count can be short.", "Energies are from the valence-band top, and states are counted down to −12 eV. A shell may have gaps between its marks, so its centre is a mean and needn't be a level. Weight in a distant band can pull a mark far out, and the centre too.", "The shares of the highest filled and the lowest empty state are means over any states that are degenerate with them. Those within 0.3 eV can differ, since a flatter band nearby can outweigh that state.", "The rest of the states lies in shells that aren't named, such as most elements' outer s, or in no orbital, as between the atoms. Most metals' empty p shells aren't projected on, so their neighbours' counts and shares take in part of that weight.", "The empty d shell of Sr is projected on for the shares, and not for the counts.", "The d shell of Sr is wide enough to take in part of the neighbours' states, so its weight in the filled states can be too high.", "These states are calculated without spin–orbit coupling, which would split W 5d.", "The remaining notes are on the crystal's structure and ground state.", "The crystal's structure is within 0.1 Å of space group Aea2.", "The gap in r²SCAN is typically 20 to 30% too narrow, by our tests."], "values": {"filled_shells": {"W 5d": {"electrons_per_atom": 3.0, "centre_eV": -4.26, "lower_mark_eV": -5.8, "upper_mark_eV": -2.7}, "O 2p": {"electrons_per_atom": 5.0, "centre_eV": -2.21, "lower_mark_eV": -4.7, "upper_mark_eV": -0.6}}, "shares_within_0.3_eV_of_the_valence_band_top_percent": {"O 2p": 95, "Sr 4d": 3, "the rest": 1}, "shares_within_0.3_eV_of_the_conduction_band_bottom_percent": {"W 5d": 66, "O 2p": 28, "Sr 4d": 3, "the rest": 2}, "shares_of_the_highest_filled_state_percent": {"O 2p": 98, "Sr 4d": 1, "the rest": 1}, "shares_of_the_lowest_empty_state_percent": {"W 5d": 68, "O 2p": 27, "Sr 4d": 3, "the rest": 2}}, "structure": {"cell": {"a": 10.821, "b": 10.727, "c": 10.876, "beta": 89.99}, "sites": [["Sr", "4a", 0, 0.0003, 0], ["Sr", "4a", -0.0001, 0.5004, 0.0533], ["Sr", "4a", 0.0041, 0.2516, 0.278], ["Sr", "4a", 0.2417, 0.2637, 0.5362], ["Sr", "4a", 0.241, 0.2364, 0.0174], ["W", "4a", 0.2428, 0.4916, 0.7743], ["W", "4a", 0.2428, 0.0086, 0.779], ["W", "4a", 0.484, 0.25, 0.2766], ["O", "4a", 0.0111, 0.2049, 0.6122], ["O", "4a", 0.011, 0.2952, 0.941], ["O", "4a", 0.1266, 0.1275, 0.8214], ["O", "4a", 0.1267, 0.3724, 0.7321], ["O", "4a", 0.1522, 0.431, 0.4026], ["O", "4a", 0.1528, 0.0682, 0.1505], ["O", "4a", 0.1703, 0.3878, 0.168], ["O", "4a", 0.1709, 0.1121, 0.3854], ["O", "4a", 0.336, 0.39, 0.8854], ["O", "4a", 0.3364, 0.1103, 0.6681], ["O", "4a", 0.3531, 0.4316, 0.6521], ["O", "4a", 0.3535, 0.0695, 0.9011], ["O", "4a", 0.3748, 0.1286, 0.2324], ["O", "4a", 0.3746, 0.3712, 0.3209]], "relaxed_in": "r²SCAN", "starting_structure": "a calculated one from the Materials Project"}, "ground_state": {"method": "r²SCAN", "program": "our DFT code", "energy_above_hull_meV_per_atom": 65, "magnetic_order": "none"}, "run_times": {"this_property": ["Our DFT code, r²SCAN single point with density of states, 2 runs (44 atoms, 48 k-points, 320-point k-mesh for the density of states): 5.2 to 5.4 min each on 16 vCPUs (AMD EPYC).", "Of these, the runs added for the analysis of the shells (methods run: r²SCAN) used 87 vCPU-minutes.", "Of these, the runs added for the analysis of the band edges (methods run: r²SCAN) used 82 vCPU-minutes.", "A calculation may also rest on runs that weren't added for it."]}}